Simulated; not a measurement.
{"formula": "La5Pb3Sb", "space_group": "P6_3/mcm", "property": "relaxed structure and formation energy", "method": {"name": "r²SCAN", "program": "our DFT code", "known_error": "On alloys and other crystals with few anions or none in our tests, it missed measured formation enthalpies by 0.05 eV per atom and volumes by 1.5% on average. Its competing phases and elements may have used any of our builds. Put on one zero, their energies agreed within 0.13 meV per atom in nine of ten, but about one magnetic run in fifty ended in another state."}, "notes": ["A learned potential took the relaxation's first steps, and DFT finished it. No distortion of lower symmetry was looked for, except any that an order of spins or orbitals brings, so the crystal may be unstable against one.", "The hull is built from a list of measured and predicted phases of these elements, in the same method. Most of those were relaxed by a learned potential and then loosely by DFT, which in a few left the potential's cell as it was.", "Without spin–orbit coupling, which lowers free atoms of Tl, Pb, Bi and Po, the cohesive energy is too high.", "A label such as La1 counts that element's sites, in the structure's order.", "The formation energy is relative to double hcp La, fcc Pb and rhombohedral Sb.", "Our list of phases has no other structure of this formula, so none was compared."], "caution": "Some of these results are doubtful; see the notes after them.", "values": {"formation_energy_eV_per_atom": -0.924, "energy_above_hull_meV_per_atom": 76, "cohesive_energy_eV_per_atom": 4.33, "band_gap_eV": 0.0, "states_at_fermi_level_per_eV_per_atom": 0.29, "unenhanced_sommerfeld_coefficient_mJ_per_K2_per_mol_of_atoms": 0.68, "density_g_per_cm3": 7.73, "volume_Å3_per_atom": 34.33, "magnetic_order": "none", "formation_energy_with_spin_orbit_eV_per_atom": -0.944, "band_gap_with_spin_orbit_eV": 0.0, "states_at_fermi_level_with_spin_orbit_per_eV_per_atom": 0.33, "dimensions_of_bonding": 3, "is_polar": false, "nearest_neighbours_Å": {"La–Sb": 3.13, "La–Pb": 3.42}, "neighbours": {"La1": "6 Pb at 3.54 Å and 8 La (2 at 3.68 and 6 at 4.15 Å)", "La2": "2 Sb at 3.13 Å, 5 Pb (2 at 3.42, 1 at 3.43 and 2 at 3.92 Å) and 4 La at 4.15 Å", "Pb": "9 La at 3.42 to 3.92 Å", "Sb": "6 La at 3.13 Å [octahedron]"}, "shortest_distances_of_other_pairs_Å": {"Sb–Sb": 3.68}, "lowest_mixture_of_other_formulas": [{"formula": "La4Pb3", "space_group": "I-43d", "share_of_atoms": 0.778, "formation_energy_eV_per_atom": -0.848, "structure_is_from": "the Materials Project"}, {"formula": "LaSb", "space_group": "Fm-3m", "share_of_atoms": 0.222, "formation_energy_eV_per_atom": -1.534, "structure_is_from": "the Materials Project"}], "energy_above_that_mixture_meV_per_atom": 76}, "structure": {"cell": {"a": 9.843, "c": 7.365}, "sites": [["La", "4d", "1/3", "2/3", 0], ["La", "6g", 0.257, 0, 0.25], ["Pb", "6g", 0.6052, 0, 0.25], ["Sb", "2b", 0, 0, 0]], "relaxed_in": "r²SCAN", "before_relaxation": {"source": "a calculated one from the Materials Project", "space_group": "P6_3/mcm", "cell": {"a": 9.923, "c": 7.196}, "sites": [["La", "4d", "1/3", "2/3", 0], ["La", "6g", 0.2605, 0, 0.25], ["Pb", "6g", 0.6096, 0, 0.25], ["Sb", "2b", 0, 0, 0]]}}, "notes_on_the_results": {"notes": ["The values with spin–orbit coupling rest on a further run, with no atom moved. All the others leave it out. In our tests on six compounds, our DFT code and VASP differed by 0.01 eV per atom on average in the coupling's effect on the formation energy. The coupling's change in the states at the Fermi level is only rough, above all near a band's edge, since its tetrahedra aren't corrected for the bands' curvature. The states vary steeply with energy near the Fermi level, so their average can be far from the density at that level itself.", "The states at the Fermi level are averaged over about 0.1 eV. Its bands overlap so little that this average may be what gives it most of them, so they and the Sommerfeld coefficient are only rough.", "The relaxed crystal is itself among the listed phases, one from the Materials Project, and the Materials Project or the COD lists a sample in its space group.", "No lower state came from starting with parallel or opposed spins. The first, coarse run had moments, which died in the relaxation.", "It has no gap, as the valence and conduction bands overlap, by at least 0.07 eV.", "With spin–orbit coupling it has no gap, as the valence and conduction bands overlap by at least 0.04 eV. Without it there is none, as they overlap by at least 0.07 eV. The two overlaps come from different k-points, so a change in them needn't all be the coupling's."]}, "run_times": {"relaxation_and_ground_state": ["Our DFT code, r²SCAN single point, 3 runs (18 atoms): from 27 s (96 k-points, light settings) to 50 s (3×3×3 k-mesh, spin-polarised) on 4 vCPUs (AMD EPYC), summing to 1.8 min.", "Our DFT code, r²SCAN single point, 9 runs: from 10 s (18 atoms, 175 k-points) to 40 s (36 atoms, 48 k-points, spin-polarised, light settings) on 16 vCPUs (AMD EPYC), summing to 3.0 min.", "Our DFT code, r²SCAN relaxation, 2 runs (18 atoms, 80 k-points, spin-polarised, 5 steps): 34 to 35 s each on 16 vCPUs (AMD EPYC).", "Our DFT code, r²SCAN single point with band energies, 3 runs (18 atoms, 96 k-points): from 29 s (bands at 46 k-points) to 47 s (bands at 150 k-points) on 16 vCPUs (AMD EPYC), summing to 1.8 min.", "Our DFT code, r²SCAN single point with density of states (18 atoms, 36 k-points, 288-point k-mesh for the density of states): 17 s on 16 vCPUs (AMD EPYC).", "Our DFT code, r²SCAN+SOC single point with density of states (18 atoms, 36 k-points, 288-point k-mesh for the density of states): 6.8 min on 16 vCPUs (AMD EPYC).", "Our DFT code, r²SCAN+SOC single point with band energies (18 atoms, 36 k-points, bands at 8 k-points): 31 s on 16 vCPUs (AMD EPYC).", "Together these used 3.7 vCPU-hours."]}}